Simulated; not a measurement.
{"formula": "RbC8", "space_group": "Fddd", "property": "relaxed structure and ground state", "method": {"name": "r²SCANh", "program": "dft", "in_general": "The crystal is relaxed with density functional theory in a plane-wave PAW code, using r²SCANh, a hybrid of r²SCAN with a tenth of exact exchange, with spin. DFT starts from a learned potential's guess (PET-MAD or PET-OMat) where that lies near the starting structure, and from the starting structure too where the guess goes far. A few collinear magnetic orders are tried wherever a moment survives, and the relaxation keeps the starting symmetry unless such an order lowers it. All this is at 0 K, for perfectly ordered crystals, without zero-point energy, spin–orbit coupling, a Hubbard U or long-range dispersion forces. Here r²SCAN relaxes each crystal first and searches its magnetic orders. r²SCANh then relaxes it again on a coarser k-mesh, and its energy is corrected to the usual mesh by the change that r²SCAN shows between the two. That leaves an error of about 2 meV per atom in an insulator, and up to 20 in a metal. Where both functionals give a crystal no moments and a gap of over 0.15 eV, and r²SCAN shows that the coarser mesh displaces its structure, that is corrected in the same way."}, "notes": ["r²SCANh began from r²SCAN's result, and ran on a coarser k-mesh. Its energy is corrected to the usual mesh by the change that r²SCAN shows between the two, which in a metal leaves it uncertain by 5 to 20 meV per atom."], "values": {"volume_Å3_per_atom": 13.18, "density_g_per_cm3": 2.54, "formation_energy_eV_per_atom": -0.053, "band_gap_eV": 0.0, "magnetic_order": "none"}, "structure": {"origin_choice": 2, "cell": {"a": 4.947, "b": 8.569, "c": 22.379}, "sites": [["Rb", "8a", 0.125, 0.125, 0.125], ["C", "32h", 0.125, 0.2917, 0], ["C", "32h", 0.125, 0.2916, 0.5008]], "relaxed_in": "r²SCANh", "starting_structure": "a calculated one from the Alexandria database", "before_relaxation": {"space_group": "Fddd", "origin_choice": 2, "cell": {"a": 4.96, "b": 8.593, "c": 22.802}, "sites": [["Rb", "8a", 0.125, 0.125, 0.125], ["C", "32h", 0.125, 0.2916, 0], ["C", "32h", 0.1249, 0.2917, 0.501]]}}, "notes_on_the_results": {"notes": ["Relaxed RbC₈: space group Fddd, 18 atoms in the primitive cell, 13.18 Å³ per atom, 2.54 g/cm³", "Neighbours: Rb has 12 C (8 at 3.14 and 4 at 3.16 Å). C1 has 3 C at 1.43 Å and 2 Rb at 3.14 Å. C2 has 3 C at 1.43 Å and 1 Rb at 3.16 Å.", "Formation energy: −0.053 eV per atom, from bcc Rb (space group Im-3m) and graphite (space group P6_3/mmc).", "Magnetism: no moments.", "r²SCAN had relaxed the crystal to 13.35 Å³ per atom.", "Band gap (r²SCANh): none, so it is a metal."]}, "run_times": {"this_calculation": ["The learned potential PET-MAD, first guess at the structure, which DFT may not use (18 atoms): 13 s on 4 vCPUs (AMD EPYC).", "r²SCAN single point, 3 runs (18 atoms): from 5 s (75 k-points) to 10 s (36 k-points, spin-polarised) on 4 vCPUs (AMD EPYC), summing to 22 s.", "r²SCAN single point, 3 runs (18 atoms): from 7 s to 10 s (both of those: 400 k-points) on 16 vCPUs, summing to 25 s.", "r²SCAN relaxation (18 atoms, 243 k-points, 7 steps): 11 s on 16 vCPUs (Intel Xeon).", "r²SCANh relaxation (18 atoms, 75 k-points, 7 steps): 5.4 min on 16 vCPUs (Intel Xeon).", "Together these used 99 vCPU-minutes."]}}